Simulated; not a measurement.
{"formula": "K2CrTe3O12", "space_group": "C2/m", "property": "relaxed structure and formation energy", "method": {"name": "r²SCAN", "program": "our DFT code", "known_error": "On oxides and halides in our tests, it missed measured formation enthalpies by 0.07 eV per atom and volumes by 1% on average. Its competing phases and elements may have used any of our builds. Put on one zero, their energies agreed within 0.13 meV per atom in nine of ten, but about one magnetic run in fifty ended in another state."}, "notes": ["A learned potential took the relaxation's first steps, and DFT finished it. No distortion of lower symmetry was looked for, except any that an order of spins or orbitals brings, so the crystal may be unstable against one.", "The values with spin–orbit coupling rest on a further run, with no atom moved and the spins started along c. All the others leave it out. In our tests on six compounds, our DFT code and VASP differed by 0.01 eV per atom on average in the coupling's effect on the formation energy.", "The hull is built from a list of measured and predicted phases of these elements, in the same method. Most of those were relaxed by a learned potential and then loosely by DFT, which in a few left the potential's cell as it was.", "In our tests the cohesive energies of 22 transition metals missed by 0.4 eV per atom on average, and a compound carries its elements' errors in proportion.", "A label such as Te1 counts that element's sites, in the structure's order.", "Its gap is called direct or indirect in the zone of the magnetic cell, which is twice as large as the crystal's primitive cell and folds its bands.", "r²SCAN can choose the wrong magnetic order, or give one to a crystal that really has none."], "caution": "Some of these results are doubtful; see the notes after them.", "structure": {"cell": {"a": 12.056, "b": 7.138, "c": 7.046, "beta": 124}, "sites": [["K", "4i", 0.361, 0, 0.6238], ["Cr", "2a", 0, 0, 0], ["Te", "2c", 0, 0, 0.5], ["Te", "4e", 0.25, 0.25, 0], ["O", "4i", 0.0692, 0, 0.3211], ["O", "4i", 0.3273, 0, 0.0667], ["O", "8j", 0.1258, 0.1893, 0.072], ["O", "8j", 0.1288, 0.1989, 0.6756]], "relaxed_in": "r²SCAN", "before_relaxation": {"source": "a guess, made by putting other elements into another crystal's structure, and relaxing or resizing it with learned potentials", "space_group": "C2", "cell": {"a": 12.077, "b": 7.139, "c": 7.023, "beta": 124.1}, "sites": [["K", "4c", 0.1369, 0, 0.3649], ["Cr", "2a", 0, 0.5151, 0], ["Te", "2b", 0, 0.5166, 0.5], ["Te", "4c", 0.2498, 0.2661, 0.9998], ["O", "4c", 0.0687, 0.518, 0.3186], ["O", "4c", 0.1249, 0.3235, 0.069], ["O", "4c", 0.1249, 0.7077, 0.0685], ["O", "4c", 0.1283, 0.7148, 0.6743], ["O", "4c", 0.1293, 0.3196, 0.674], ["O", "4c", 0.1736, 0.0161, 0.9329]]}}, "values": {"formation_energy_eV_per_atom": -1.465, "energy_above_hull_meV_per_atom": 0, "cohesive_energy_eV_per_atom": 4.03, "band_gap_eV": 0.41, "gap_is_direct": false, "least_direct_gap_eV": 0.58, "density_g_per_cm3": 4.66, "volume_Å3_per_atom": 13.96, "magnetic_order": "antiferromagnetic", "kind_of_order_is_decided_in_this_method": true, "net_moment_μB_per_formula_unit": 0.0, "formation_energy_with_spin_orbit_eV_per_atom": -1.453, "band_gap_with_spin_orbit_eV": 0.41, "dimensions_of_bonding": 3, "is_polar": false, "nearest_neighbours_Å": {"Te–O": 1.86, "Cr–O": 1.88, "K–O": 2.92}, "neighbours": {"K": "9 O at 2.92 to 3.36 Å [4 more O at 3.56 to 3.64 Å]", "Cr": "6 O (4 at 1.88 and 2 at 1.92 Å) [CrO₆ octahedron, angles 86 to 94°]", "Te1 and Te2": "6 O at 1.86 to 1.95 Å [TeO₆ octahedron, angles 85 to 95°]", "O1 and O3": "1 Te at 1.86 to 1.88 Å, 1 Cr at 1.88 to 1.92 Å (Te–O–Cr 137 to 138°) and 1 K at 2.92 to 3.03 Å", "O2 and O4": "2 Te at 1.94 to 1.95 Å (133 to 134° apart) and 2 K at 3.06 to 3.36 Å"}, "lowest_mixture_of_other_formulas": [{"formula": "KTe2O6", "space_group": "C2/m", "share_of_atoms": 0.625, "formation_energy_eV_per_atom": -1.263, "structure_is_from": "the Materials Project"}, {"formula": "K2Cr2O7", "space_group": "C2/c", "share_of_atoms": 0.229, "formation_energy_eV_per_atom": -2.031, "structure_is_from": "the Materials Project"}, {"formula": "TeO3", "space_group": "R-3c", "share_of_atoms": 0.083, "formation_energy_eV_per_atom": -0.932, "structure_is_from": "the Materials Project"}, {"formula": "Cr2TeO6", "space_group": "P4_2/mnm", "share_of_atoms": 0.062, "formation_energy_eV_per_atom": -1.886}], "energy_above_that_mixture_meV_per_atom": -14}, "notes_on_the_results": {"notes": ["The crystal's relaxation began in space group C2 with 18 atoms in the primitive cell, and ended within 0.03 Å of the higher symmetry of space group C2/m.", "Through its 6 O, Cr shares corners with 6 Te. Through its 6 O, each Te shares corners with 2 Cr and 4 Te (Te–O–Te 133 to 134°). That count leaves out K.", "The formation energy is relative to bcc K, antiferromagnetic bcc Cr, trigonal Te and O₂ molecules.", "No other structure of this formula was found to lie lower.", "Without a U, the gap in r²SCAN of a compound with moments on an open d shell can be several times too narrow."]}, "run_times": {"relaxation_and_ground_state": ["The learned potential PET-OMat, first guess at the structure, which DFT may not use (18 atoms): 13 s on 4 vCPUs (Intel Xeon).", "Our DFT code, r²SCAN single point, 2 runs (18 atoms): 19 s (4×4×4 k-mesh, light settings) and 67 s (48 k-points, spin-polarised) on 4 vCPUs (Intel Xeon).", "Our DFT code, r²SCAN single point, 16 runs (spin-polarised): from 11 s (36 atoms, 32 k-points, light settings) to 68 s (72 atoms, 16 k-points, light settings) on 16 vCPUs, summing to 6.8 min.", "Our DFT code, r²SCAN relaxation, 4 runs (spin-polarised): from 22 s (18 atoms, 162 k-points, 2 steps) to 72 s (36 atoms, 32 k-points, 9 steps) on 16 vCPUs (Intel Xeon), summing to 2.6 min.", "Our DFT code, r²SCAN single point with band energies, 3 runs (36 atoms, spin-polarised): from 26 s (24 k-points, bands at 11 k-points) to 99 s (81 k-points, bands at 80 k-points) on 16 vCPUs (Intel Xeon), summing to 3.0 min.", "Our DFT code, r²SCAN+SOC single point with band energies (36 atoms, 24 k-points, bands at 11 k-points): 99 s on 16 vCPUs (Intel Xeon).", "Together these used 3.9 vCPU-hours."]}}